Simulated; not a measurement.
{"formula": "SrCaPd2", "space_group": "P4/mmm", "property": "Bader charges", "method": {"name": "r²SCAN, with Bader's analysis of the density", "program": "our DFT code", "known_error": "In our tests on over 100 crystals, our DFT code's and VASP's mean charges of an element differed by 0.01 e in the median, and by about 0.3 e at most, in perchlorates, where our DFT code's match a calculation with all the electrons."}, "notes": ["A Bader charge is not an oxidation state: in a salt it's usually smaller, and in an alloy it also counts how the atoms share the space.", "Our own script averages the atoms' charges, and gives any maximum of the density on a bond between two like atoms of a non-metal or metalloid to those atoms.", "Electrons between the atoms, as in an electride, count as an atom's unless the density has a maximum there."], "values": {"mean_charges_e": {"Sr": 1.29, "Ca": 1.34, "Pd": -1.32}, "mean_basin_volumes_Å3": {"Sr": 19.2, "Ca": 13.4, "Pd": 30.6}}, "structure": {"cell": {"a": 3.618, "c": 7.17}, "sites": [["Sr", "1a", 0, 0, 0], ["Ca", "1b", 0, 0, 0.5], ["Pd", "2h", 0.5, 0.5, 0.2788]], "relaxed_in": "r²SCAN", "starting_structure": "a calculated one from the Alexandria database"}, "ground_state": {"method": "r²SCAN", "program": "our DFT code", "energy_above_hull_meV_per_atom": 49, "magnetic_order": "none"}, "notes_on_the_results": {"notes": ["The remaining notes are on the crystal's structure and ground state.", "Another structure of this formula, one from Alexandria in space group Amm2, lies 33 meV per atom below the crystal."]}, "run_times": {"this_property": ["Our DFT code, r²SCAN single point with Bader charges (4 atoms, 2,250 k-points): 36 s on 4 vCPUs (Intel Xeon)."]}}